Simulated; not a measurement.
{"formula": "NaOsO3", "space_group": "Pnma", "property": "relaxed structure and ground state", "method": {"name": "optB86b-vdW", "program": "VASP 6.6.1", "in_general": "The crystal is relaxed with density functional theory in VASP, a plane-wave PAW code, using optB86b-vdW, a nonlocal van der Waals functional, with spin. DFT starts from a learned potential's guess (PET-MAD or PET-OMat) where that lies near the starting structure, and from the starting structure too where the guess goes far. A few collinear magnetic orders are tried wherever a moment survives, and the relaxation keeps the starting symmetry unless such an order lowers it. All this is at 0 K, for perfectly ordered crystals, without zero-point energy, spin–orbit coupling or a Hubbard U. VASP gives the energies, forces and stresses, and our own optimiser moves the atoms and the cell, with the stress corrected for the finite cutoff.", "caveats": ["The ground state's runs didn't search the filling of the open d or f shell, so a state of lower energy, perhaps with a gap, may have been missed."]}, "values": {"volume_Å3_per_atom": 10.87, "density_g_per_cm3": 7.98, "formation_energy_eV_per_atom": -1.405, "band_gap_eV": 0.06, "least_direct_gap_eV": 0.2, "magnetic_order": "antiferromagnetic", "net_spin_moment_μB_per_formula_unit": 0.0, "largest_atomic_spin_moment_μB": 0.7}, "structure": {"cell": {"a": 5.389, "b": 7.574, "c": 5.326}, "sites": [["Na", "4c", 0.0405, 0.25, 0.4894], ["Os", "4a", 0, 0, 0], ["O", "4c", 0.4891, 0.25, 0.5866], ["O", "8d", 0.2077, 0.5435, 0.7061]], "relaxed_in": "optB86b-vdW", "starting_structure": "a calculated one from the Materials Project", "before_relaxation": {"space_group": "Pnma", "cell": {"a": 5.4, "b": 7.564, "c": 5.301}, "sites": [["Na", "4c", 0.0426, 0.25, 0.4888], ["Os", "4a", 0, 0, 0], ["O", "4c", 0.4769, 0.25, 0.5874], ["O", "8d", 0.2069, 0.5451, 0.7044]]}}, "notes_on_the_results": {"notes": ["Relaxed NaOsO₃: space group Pnma, 20 atoms in the primitive cell, 10.87 Å³ per atom, 7.98 g/cm³", "Neighbours: Na has 10 O (8 at 2.27 to 2.66 and 2 at 3.02 to 3.08 Å) [2 more O at 3.28 Å]. Os has 6 O at 1.95 Å [OsO₆ octahedron]. O1 has 2 Os at 1.95 Å (152° apart) and 4 Na (2 at 2.27 to 2.47 and 2 at 3.02 to 3.08 Å). O2 has 2 Os at 1.95 Å (152° apart) and 3 Na (1 at 2.31, 1 at 2.56 and 1 at 2.66 Å). The shortest Na–Os distance is 3.12 Å, Na–Na 3.71 Å and Os–Os 3.79 Å.", "Formation energy: −1.405 eV per atom, from bcc Na (space group Im-3m), hcp Os (space group P6_3/mmc) and O₂ molecules.", "Magnetism: antiferromagnetic, with no net moment. Spins are opposed in all of the Os–Os pairs at 3.79 Å and in none at 5.33 Å. The spins form alternating (110) layers, 2.2 Å apart. The pairs that O bridges at over 140° are Os–O–Os at 3.79 Å (152°), all opposed. The moments within atomic spheres, whose radii are about 0.4 of each atom's shortest bond and so grow with it, are Os ±0.70 μB.", "This is the lowest state found from 21 collinear starts. On the structure relaxed from parallel spins, rougher runs with fewer k-points give the states these energies in meV per Os, by the share of Os–Os pairs that are opposed: this order (all at 3.78 Å and none at 5.32 Å), −41; 5/6 at 3.78 Å and none at 5.32 Å (0.4 μB on Os), −2.4; 2/3 at 3.78 Å and none at 5.32 Å (0.3 μB on Os), −1.4; 2/3 at 3.78 Å and all at 5.32 Å (0.3 μB on Os), −1.0; no moments, 0. With each relaxed and with the full k-points, this state lies 43 meV per Os below the state without moments.", "Band gap (optB86b-vdW): 0.06 eV, indirect, from a point near k = (0.02, 0.28, 0.24) to a point near k = (0.01, 0.46, 0.03). At their nearest, the two edges' k-points lie 0.29 Å⁻¹ apart. The least direct gap is 0.20 eV, at a point near k = (0.26, 0.03, 0.26). Here k is in the reciprocal axes of the conventional cell."]}, "run_times": {"this_calculation": ["VASP, optB86b-vdW single point, 28 runs: from 40 s (20 atoms, 24 k-points, spin-polarised, light settings) to 9.6 min (40 atoms, 32 k-points, spin-polarised, light settings) on 32 vCPUs, summing to 2.0 h.", "The learned potential PET-OMat, finite-difference Hessian to precondition DFT's relaxation, 8 runs (20 atoms): 9 to 12 s each on 4 vCPUs (AMD EPYC), summing to 81 s.", "VASP, optB86b-vdW relaxation, 8 runs (20 atoms): from 4.2 min (96 k-points, spin-polarised, 3 steps) to 19 min (96 k-points, spin-polarised, 5 steps) on 32 vCPUs, summing to 65 min.", "VASP, optB86b-vdW single point with band energies (20 atoms, 216 k-points, bands at 384 k-points, spin-polarised): 15 min on 32 vCPUs (AMD EPYC).", "Together these used 106 vCPU-hours."]}}